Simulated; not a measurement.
{"formula": "YCoB2", "space_group": "Pnma", "property": "lattice thermal conductivity", "of": {"temperature_K": 300}, "method": {"name": "the phonons' Boltzmann equation with three-phonon, four-phonon and isotope scattering but none by spins, and wave-like tunnelling between branches, on forces from r²SCAN", "program": "The DFT code, phono3py 4.13 and FourPhonon 1.3, with our own scripts for the force constants", "known_error": "In our test of r²SCAN near 300 K on 44 crystals that are bonded in three dimensions, it lay typically 13% above single crystals' measured values and 50% above polycrystals', and one in ten was off by a factor of 2. None of those was a metal or a magnet, or held hydrogen."}, "notes": ["The conductivity is a mean over directions, for the perfect lattice as it is at 0 K, whether or not that survives to this temperature.", "The force constants were fitted to the forces in 86 randomly displaced supercells, without the long-range forces of Born charges, for which the crystal's gap in r²SCAN is too narrow.", "The forces are those of the antiferromagnetic state that was calculated, at 0 K. Heat that the spins carry is left out, and so is their scattering of phonons. That scattering would lower the lattice's part, above all where the spins are disordered. In our test at 300 K, MnF₂, MnO and MnTe, and NiO and Fe₂O₃ with a U, came out at 0.7 to 1.4 times their measured conductivities, but Cr₂O₃ at 3.4 times.", "The strongest bonds set the cubic forces' share, which says little of a loosely held atom.", "The carriers' medians are weighted by the heat that each mode carries, and that of the free path needn't be the product of the other two. These medians follow whichever modes still carry the heat, so more scattering can raise them.", "Branches are counted from the lowest at each wavevector.", "The phonons' mesh has 441 wavevectors, and a listed mode's share of the heat is that of all its equivalent wavevectors together. The modes nearest Γ also stand for the longer waves that the mesh misses, so their shares, and those of the lowest frequencies, depend on the mesh.", "Tunnelling between branches is in the conductivity, and is left out of the shares of the heat and of the medians.", "The grains' walls are taken to scatter every phonon. The values by axis within one grain include tunnelling.", "The crystal is taken as perfectly ordered, and any mixing of its elements on one kind of site, as in a solid solution, would usually lower the conductivity, and greatly if their masses differ widely.", "The heat capacity and the diffusivity too are the vibrations' alone.", "Wavevectors q are in the reciprocal axes of the conventional cell.", "The remaining notes are on the crystal's structure and ground state.", "r²SCAN puts the magnetic metals Cr, Fe and Co too low in energy beside many of their compounds, so one that has been made can seem unstable, most of all where that element is among its competing phases.", "r²SCAN can choose the wrong magnetic order, or give one to a crystal that really has none."], "caution": "The crystal's structure or ground state is in some doubt; see the notes after the results.", "structure": {"cell": {"a": 5.766, "b": 5.222, "c": 6.096}, "sites": [["Y", "4c", 0.0053, 0.25, 0.1571], ["Co", "4c", 0.1824, 0.25, 0.6805], ["B", "8d", 0.1251, 0.5884, 0.4576]], "relaxed_in": "r²SCAN", "starting_structure": "a calculated one from the Alexandria database"}, "values": {"conductivity_W_per_m_K": 26, "conductivity_by_axis_W_per_m_K": {"a": 24, "b": 28, "c": 26}, "isotopically_pure_conductivity_W_per_m_K": 26, "conductivity_in_100_nm_grains_W_per_m_K": 13, "conductivity_by_axis_within_one_100_nm_grain_W_per_m_K": {"a": 12, "b": 14, "c": 13}, "frequency_below_which_heat_is_carried_in_100_nm_grains_cm-1": {"50%": 120, "90%": 180}, "percent_of_heat_by_the_lowest_three_branches_in_100_nm_grains": 66, "lattice_thermal_diffusivity_mm2_per_s": 9.7, "isochoric_heat_capacity_MJ_per_m3_K": 2.68, "heat_carriers": {"median_free_path_nm": 91, "median_speed_km_per_s": 3.7, "median_lifetime_ps": 26, "percent_of_heat_capacity_that_carries_half_the_heat": 1.8}, "frequency_below_which_heat_is_carried_cm-1": {"50%": 107, "90%": 160}, "percent_of_heat_by_frequency_cm-1": {"0 to 60": 16, "60 to 80": 13, "80 to 100": 13, "100 to 120": 22, "120 to 140": 17, "140 to 160": 9, "160 to 180": 5, "180 to 200": 2, "over 200": 3}, "percent_of_heat_by_branch": {"1": 22, "2": 25, "3": 30, "4": 6, "5": 6, "6": 2, "7 to 48": 9}, "modes_that_carry_the_most_heat": [{"branch": 3, "at": "q = (1/7, 1/9, 1/7)", "equivalent_wavevectors": 8, "frequency_cm-1": 92, "speed_km_per_s": 6.2, "lifetime_ps": 34, "percent_of_heat": 2.9}, {"branch": 3, "at": "q = (0, 1/9, 0)", "equivalent_wavevectors": 2, "frequency_cm-1": 53, "speed_km_per_s": 7.2, "lifetime_ps": 75, "percent_of_heat": 2.5}, {"branch": 3, "at": "q = (0, 1/9, 1/7)", "equivalent_wavevectors": 4, "frequency_cm-1": 77, "speed_km_per_s": 7.0, "lifetime_ps": 30, "percent_of_heat": 1.8}, {"branch": 3, "at": "q = (1/7, 2/9, 1/7)", "equivalent_wavevectors": 8, "frequency_cm-1": 122, "speed_km_per_s": 5.4, "lifetime_ps": 32, "percent_of_heat": 1.7}, {"branch": 3, "at": "q = (0, 0, 1/7)", "equivalent_wavevectors": 2, "frequency_cm-1": 51, "speed_km_per_s": 6.4, "lifetime_ps": 57, "percent_of_heat": 1.7}, {"branch": 3, "at": "q = (1/7, 0, 0)", "equivalent_wavevectors": 2, "frequency_cm-1": 55, "speed_km_per_s": 6.5, "lifetime_ps": 50, "percent_of_heat": 1.7}, {"branch": 3, "at": "q = (1/7, 0, 1/7)", "equivalent_wavevectors": 4, "frequency_cm-1": 77, "speed_km_per_s": 6.3, "lifetime_ps": 32, "percent_of_heat": 1.6}, {"branch": 3, "at": "q = (1/7, 1/9, 0)", "equivalent_wavevectors": 4, "frequency_cm-1": 72, "speed_km_per_s": 6.2, "lifetime_ps": 33, "percent_of_heat": 1.6}], "heat_capacity_weighted_anharmonic_linewidth_percent_of_frequency": 0.62, "cubic_forces_at_classical_thermal_displacements_percent_of_harmonic": 14, "four_phonon_percent_of_heat_carrying_phonons_scattering": 4, "tunnelling_percent_of_conductivity": 1}, "ground_state": {"method": "r²SCAN", "program": "dft", "energy_above_hull_meV_per_atom": 77, "magnetic_order": "antiferromagnetic"}, "notes_on_the_results": {"notes": ["The conductivity would be 4% higher without four-phonon scattering, and unchanged in the relaxation-time approximation.", "Our own correction for the longest sound waves, which phono3py's mesh samples poorly, gives 10% of the conductivity.", "By the fitted force constants, the lowest optical mode at Γ is 128 cm⁻¹, moving the atoms mostly along b, with 97% of its kinetic energy on Y; and the lowest mode of the waves that double the cell, at q = (1/2, 0, 0), is 103 cm⁻¹, moving the atoms mostly along b, with 71% of its kinetic energy on Y and 23% on Co. A mode can be low because its atoms are heavy, so these shares needn't show which atom is held most loosely.", "A separate calculation of its harmonic spectrum, by frozen waves, found no imaginary mode at its own wavevectors.", "The remaining notes are on the crystal's structure and ground state.", "Calculated moments can open a gap as narrow as this crystal's in one that is really a metal, as r²SCAN's do in TaSe₂, though a real gap may also be wider."]}, "run_times": {"this_property": ["Drawing of randomly displaced supercells: 2 s on 4 vCPUs (AMD EPYC).", "r²SCAN single point, 90 runs (spin-polarised): from 26 s (48 atoms, 30 k-points) to 3.6 min (64 atoms, 36 k-points) on 16 vCPUs, summing to 2.3 h.", "phono3py and FourPhonon, phonon Boltzmann transport with three-phonon scattering and randomly sampled four-phonon processes, after a fit of force constants to given forces (16 atoms, 441 three-phonon q-points): 1.9 min on 16 vCPUs (AMD EPYC).", "Together these used 38 vCPU-hours."]}}